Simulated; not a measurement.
{"formula": "Nb5RuIr4", "space_group": "P4/mmm", "property": "relaxed structure and formation energy", "method": {"name": "r²SCAN", "program": "dft", "known_error": "On alloys and other crystals with few anions or none in our tests, it missed measured formation enthalpies by 0.05 eV per atom and volumes by 1.5% on average. Its competing phases and elements may have used any of our builds. Put on one zero, their energies agreed within 0.13 meV per atom in nine of ten, but about one magnetic run in fifty ended in another state."}, "notes": ["A learned potential took the relaxation's first steps, and DFT finished it. No distortion of lower symmetry was looked for, except any that an order of spins or orbitals brings, so the crystal may be unstable against one.", "The values with spin–orbit coupling rest on a further run, with no atom moved. All the others leave it out.", "The hull is built from a list of measured and predicted phases of these elements, in the same method. Most of those were relaxed by a learned potential and then loosely by DFT, which in a few left the potential's cell as it was.", "In our tests the cohesive energies of 22 transition metals missed by 0.4 eV per atom on average, and a compound carries its elements' errors in proportion.", "The states at the Fermi level are averaged over about 0.1 eV.", "A label such as Nb1 counts that element's sites, in the structure's order.", "The formation energy is relative to bcc Nb, hcp Ru and fcc Ir.", "Our list of phases has no other structure of this formula, so none was compared."], "structure": {"cell": {"a": 2.88, "c": 19.075}, "sites": [["Nb", "1a", 0, 0, 0], ["Nb", "2g", 0, 0, 0.2013], ["Nb", "2g", 0, 0, 0.4032], ["Ru", "1d", 0.5, 0.5, 0.5], ["Ir", "2h", 0.5, 0.5, 0.1007], ["Ir", "2h", 0.5, 0.5, 0.3028]], "relaxed_in": "r²SCAN", "before_relaxation": {"source": "a calculated one from the Alexandria database", "space_group": "P4/mmm", "cell": {"a": 2.898, "c": 19.203}, "sites": [["Nb", "1a", 0, 0, 0], ["Nb", "2g", 0, 0, 0.2015], ["Nb", "2g", 0, 0, 0.403], ["Ru", "1d", 0.5, 0.5, 0.5], ["Ir", "2h", 0.5, 0.5, 0.1009], ["Ir", "2h", 0.5, 0.5, 0.3031]]}}, "values": {"formation_energy_eV_per_atom": -0.493, "energy_above_hull_meV_per_atom": 59, "cohesive_energy_eV_per_atom": 7.19, "band_gap_eV": 0.0, "states_at_fermi_level_per_eV_per_atom": 0.84, "unenhanced_sommerfeld_coefficient_mJ_per_K2_per_mol_of_atoms": 1.99, "density_g_per_cm3": 14.01, "volume_Å3_per_atom": 15.82, "magnetic_order": "none", "formation_energy_with_spin_orbit_eV_per_atom": -0.49, "band_gap_with_spin_orbit_eV": 0.0, "states_at_fermi_level_with_spin_orbit_per_eV_per_atom": 0.86, "dimensions_of_bonding": 3, "is_polar": false, "nearest_neighbours_Å": {"Nb–Ru": 2.75, "Nb–Ir": 2.8}, "neighbours": {"Nb1": "8 Ir at 2.80 Å and 4 Nb at 2.88 Å [cuboctahedron]", "Nb2": "8 Ir (4 at 2.80 and 4 at 2.81 Å) and 4 Nb at 2.88 Å [cuboctahedron]", "Nb3": "4 Ru at 2.75 Å, 4 Ir at 2.80 Å and 4 Nb at 2.88 Å [cuboctahedron]", "Ru": "8 Nb at 2.75 Å and 4 Ru at 2.88 Å [cuboctahedron]", "Ir1": "8 Nb at 2.80 Å and 4 Ir at 2.88 Å [cuboctahedron]", "Ir2": "8 Nb (4 at 2.80 and 4 at 2.81 Å) and 4 Ir at 2.88 Å [cuboctahedron]"}, "shortest_distances_of_other_pairs_Å": {"Ru–Ir": 3.76}, "lowest_mixture_of_other_formulas": [{"formula": "Nb2RuIr3", "space_group": "Cmmm", "share_of_atoms": 0.6, "formation_energy_eV_per_atom": -0.595, "structure_is_from": "Alexandria"}, {"formula": "Nb3Ir", "space_group": "Pm-3n", "share_of_atoms": 0.4, "formation_energy_eV_per_atom": -0.487, "structure_is_from": "the Materials Project"}], "energy_above_that_mixture_meV_per_atom": 59}, "notes_on_the_results": {"notes": ["No lower state came from starting with parallel or opposed spins. The first, coarse run had moments, which died in the relaxation."]}, "run_times": {"relaxation_and_ground_state": ["The learned potential PET-MAD, first guess at the structure, which DFT may not use (10 atoms): 13 s on 4 vCPUs (AMD EPYC).", "r²SCAN single point, 17 runs: from 9 s (10 atoms, 196 k-points, light settings) to 26 s (20 atoms, 98 k-points, spin-polarised, light settings) on 4 vCPUs (AMD EPYC), summing to 4.5 min.", "r²SCAN single point, 4 runs (20 atoms, spin-polarised, light settings): from 15 s (98 k-points) to 24 s (144 k-points) on 16 vCPUs (AMD EPYC), summing to 75 s.", "r²SCAN relaxation, 3 runs (10 atoms): from 15 s to 17 s (both of those: 242 k-points, spin-polarised, 6 steps) on 16 vCPUs (AMD EPYC), summing to 48 s.", "r²SCAN single point with band energies (10 atoms, 288 k-points, bands at 155 k-points): 10 s on 16 vCPUs (AMD EPYC).", "r²SCAN single point with density of states (10 atoms, 162 k-points, 1,296-point k-mesh for the density of states): 22 s on 4 vCPUs (AMD EPYC).", "r²SCAN+SOC single point with density of states (10 atoms, 162 k-points, 1,296-point k-mesh for the density of states): 27 s on 16 vCPUs (AMD EPYC).", "Together these used 63 vCPU-minutes."]}}